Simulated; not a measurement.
{"formula": "Al6(BO3)5F3", "space_group": "P6_3/m", "property": "surface energy and band edges", "of": {"face": "(0 0 0 1)", "termination": "BO3, with 3 Al at 0.17 Å beneath it as cut"}, "method": {"name": "r²SCAN on a slab, with HSE06 for the band edges that are marked so", "program": "dft", "known_error": "In our tests on ten faces, ionisation energies were on average 0.4 eV off in HSE06 and 0.8 in r²SCAN, and up to 1.1 and 1.7 too low (MgO), and seven faces' affinities 0.3 and 0.4 eV off on average, and up to 0.9 and 1.2; the surface energy is untested."}, "notes": ["The band edges are the crystal's own, and leave out the face's states in the gap.", "The cut breaks 18.9 Al–O (1.86 to 1.89 Å) bonds per nm², for the two new faces together.", "The slab is bare and stoichiometric. A learned potential (PET-OMat) chose its cut and starting positions, from which r²SCAN relaxed it, with its middle held. A reconstruction may have been missed.", "The remaining notes are on the crystal's structure and ground state.", "The gap in r²SCAN is typically 20 to 30% too narrow, by our tests."], "caution": "Some of these results are doubtful; see the notes after them.", "structure": {"cell": {"a": 8.558, "c": 8.172}, "sites": [["Al", "12i", 0.0152, 0.3525, 0.0753], ["B", "4f", "1/3", "2/3", 0.5543], ["B", "6h", 0.2335, 0.231, 0.25], ["O", "6h", 0.3029, 0.1167, 0.25], ["O", "12i", 0.0884, 0.8035, 0.1017], ["O", "12i", 0.1501, 0.561, 0.5545], ["F", "6h", 0.1128, 0.5001, 0.25]], "relaxed_in": "r²SCAN", "starting_structure": "a measured one from the Crystallography Open Database", "slab": {"atoms": 174, "thickness_A": 24.5, "surface_cell": {"a": 8.56, "b": 8.56, "gamma": 120.0}}}, "values": {"surface_energy_J_per_m2": 1.38, "ionisation_energy_eV": 8.37, "electron_affinity_eV": 1.34, "ionisation_energy_hse06_eV": 9.24, "electron_affinity_hse06_eV": 1.02, "gap_at_face_eV": 5.36, "filled_surface_states_above_valence_top_eV": 1.16, "empty_surface_states_below_conduction_bottom_eV": 0.51, "tensile_surface_stress_averaged_over_directions_N_per_m": 0.6, "outer_atoms_move_out_from_slab_middle_A": {"O": 0.7, "B": 0.7}}, "ground_state": {"method": "r²SCAN", "program": "dft", "energy_above_hull_meV_per_atom": 0, "magnetic_order": "none"}, "notes_on_the_results": {"notes": ["Relaxing moves O atoms by up to 1.1 Å, so the values are of a face that has rearranged, and may no longer end as it was cut.", "The gap is wider than any in our tests, so the band edges may be off by more than in those."]}, "run_times": {"this_property": ["The learned potential PET-OMat, first guess at the structure, which DFT may not use (58 atoms): 14 s on 4 vCPUs (AMD EPYC).", "The learned potential PET-OMat, screening and relaxations of candidate slabs, 5 runs: from 8 s (at most 128 atoms) to 17 min (at most 200 atoms, 3 faces) on 16 vCPUs, summing to 32 min.", "r²SCAN relaxation in a fixed cell, 6 runs (4 k-points, cell with vacuum): from 16 s (116 atoms, 7 steps) to 6.9 min (290 atoms, 14 steps) on 16 vCPUs, summing to 10 min.", "r²SCAN single point, 12 runs: from 6 s (58 atoms, 36 k-points) to 21 min (290 atoms, 25 k-points, cell with vacuum) on 16 vCPUs, summing to 33 min.", "r²SCAN single point, 2 runs (58 atoms): 12 s (3×3×3 k-mesh) and 29 s (28 k-points) on 4 vCPUs (AMD EPYC).", "r²SCAN single point with band energies, 3 runs (cell with vacuum): from 81 s (174 atoms, 9 k-points, bands at 8 k-points) to 2.7 min (290 atoms, 4 k-points, bands at 14 k-points) on 16 vCPUs, summing to 6.5 min.", "r²SCAN single point with band energies (58 atoms, 3×3×3 k-mesh, bands at 1 k-point): 18 s on 4 vCPUs (AMD EPYC).", "HSE06 single point with band energies (58 atoms, 3×3×3 k-mesh, bands at 1 k-point): 57 s on 16 vCPUs (AMD EPYC).", "HSE06 single point, 2 runs (116 atoms, 4 k-points, cell with vacuum): 63 s to 2.7 min each on 16 vCPUs (Intel Xeon).", "Together these used 23 vCPU-hours.", "These runs were for 4 cuts of its faces together."]}}